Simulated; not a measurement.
{"formula": "RbGd3F10", "space_group": "P6_3mc", "property": "magnetic ground state among collinear orders", "method": {"name": "r²SCAN", "program": "dft", "known_error": "On compounds whose moments are Gd's in our tests, it told rightly whether a magnet has a net moment or is an antiferromagnet in 74 of 88, and gave a net moment to 14 of the 68 antiferromagnets. Its competing phases and elements may have used any of our builds. Put on one zero, their energies agreed within 0.13 meV per atom in nine of ten, but about one magnetic run in fifty ended in another state."}, "notes": ["The moments are spins alone, and a site's is that within a sphere whose radius is about 0.4 of its atom's shortest bond.", "A label such as Gd1 counts that element's sites, in the structure's order.", "The gap of a halide in r²SCAN is typically 25 to 35% too narrow, by our tests."], "caution": "Some of these results are doubtful; see the notes after them.", "values": {"magnetic_order": "antiferromagnetic", "kind_of_order_is_decided_in_this_method": false, "net_moment_μB_per_formula_unit": 0.0, "site_moments_μB": {"Gd1": [6.86, -6.86], "Gd2": [6.86, -6.86]}, "list_of_orders": [{"order": "spins opposed in none of the Gd1–Gd1 pairs at 3.98 Å, 1/3 of the Gd1–Gd2 pairs at 4.28 Å, 2/3 of the Gd2–Gd2 pairs at 4.32 Å, 2/3 of the Gd1–Gd1 pairs at 4.35 Å, none of the Gd1–Gd2 pairs at 5.65 Å and 1/3 at 5.96 Å", "energy_meV_per_magnetic_atom": -0.3}, {"order": "the ground state's order (spins opposed in 2/3 of the Gd1–Gd1 pairs at 3.98 Å, 2/3 of the Gd1–Gd2 pairs at 4.28 Å, 2/3 of the Gd2–Gd2 pairs at 4.32 Å, 2/3 of the Gd1–Gd1 pairs at 4.35 Å, all of the Gd1–Gd2 pairs at 5.65 Å and none at 5.96 Å)", "energy_meV_per_magnetic_atom": -0.2}, {"order": "spins opposed in 2/3 of the Gd1–Gd1 pairs at 3.98 Å, 2/3 of the Gd1–Gd2 pairs at 4.28 Å, 2/3 of the Gd2–Gd2 pairs at 4.32 Å, 2/3 of the Gd1–Gd1 pairs at 4.35 Å, all of the Gd1–Gd2 pairs at 5.65 Å and 1/3 at 5.96 Å", "energy_meV_per_magnetic_atom": -0.2}, {"order": "parallel spins", "energy_meV_per_magnetic_atom": 0}]}, "structure": {"cell": {"a": 8.334, "c": 13.619}, "sites": [["Rb", "2a", 0, 0, 0], ["Rb", "2b", "1/3", "2/3", 0.2528], ["Gd", "6c", 0.1741, 0.8259, 0.7466], ["Gd", "6c", 0.4939, 0.5061, 0.507], ["F", "2b", "1/3", "2/3", 0.4617], ["F", "2b", "1/3", "2/3", 0.7956], ["F", "6c", 0.1103, 0.8897, 0.2133], ["F", "6c", 0.1842, 0.8158, 0.5709], ["F", "6c", 0.222, 0.778, 0.0442], ["F", "6c", 0.4807, 0.5193, 0.682], ["F", "12d", 0.0028, 0.3373, 0.8767]], "relaxed_in": "r²SCAN", "starting_structure": "a measured one from the Crystallography Open Database"}, "ground_state": {"method": "r²SCAN", "program": "dft", "energy_above_hull_meV_per_atom": 0}, "notes_on_the_results": {"notes": ["By their coarse meshes of k-points, the list's energies can be several meV off.", "The lowest orders that were compared lie within 1 meV per magnetic atom of each other, so in this method the crystal would order only below about 10 K, if at all, unless other pairs of spins couple more strongly.", "The magnetic order is undecided, since the lowest states are too close to rank with confidence. One of them has a net moment of 7.0 μB per formula unit, and the values are for another. Spins are opposed in 2/3 of the Gd1–Gd1 pairs at 3.98 Å and in 1/3 of the Gd1–Gd2 pairs at 4.00 Å. The pairs that F bridges at over 140° are Gd–F–Gd at 4.28 to 4.35 Å (145 to 151°), 2/3 opposed.", "This is the lowest state found from 46 collinear starts. The list's distances and energies, per Gd, are from rougher runs with fewer k-points, on the structure relaxed from parallel spins. With the full k-points, and relaxed only where that promised a gain, this state lies 0.2 meV per Gd below parallel spins. Relaxing this order promised next to no gain, so its structure is the one to which the parallel start relaxed. The order that is lowest in the list has no final run to set against this one, so the pattern of the opposed spins is in doubt. In the rougher runs, an opposed order at −0.2 meV per Gd has a gap in r²SCAN that is 0.16 eV wider than parallel spins'. The list leaves out further states, from −0.2 up."]}}